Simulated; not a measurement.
{"formula": "K4GeO4", "space_group": "P2_1/c", "property": "band gap under pressure", "method": {"name": "r²SCAN, from cells of slightly less and more volume with the shape and atoms relaxed, at 0 K", "program": "dft", "known_error": "In our tests of r²SCAN on nine mostly stiff crystals without moments, the gap's dE/d ln V was on average 1.0 eV from the measured one and its dE/dP 7 meV per GPa, though a soft crystal's error per GPa can be many times that."}, "notes": ["The remaining notes are on the crystal's structure and ground state.", "The gap in r²SCAN is typically 20 to 30% too narrow, by our tests."], "structure": {"cell": {"a": 10.436, "b": 6.548, "c": 10.475, "beta": 111.76}, "sites": [["K", "4e", 0.0599, 0.0903, 0.197], ["K", "4e", 0.1627, 0.6057, 0.0831], ["K", "4e", 0.3672, 0.6708, 0.8884], ["K", "4e", 0.4298, 0.1999, 0.7977], ["Ge", "4e", 0.2415, 0.1341, 0.9903], ["O", "4e", 0.0784, 0.2602, 0.4673], ["O", "4e", 0.2227, 0.4981, 0.3369], ["O", "4e", 0.3039, 0.5315, 0.6357], ["O", "4e", 0.362, 0.1619, 0.5186]], "relaxed_in": "r²SCAN", "starting_structure": "a measured one from the Crystallography Open Database"}, "values": {"gap_slope_with_pressure_meV_per_GPa": 107, "gap_slope_with_log_volume_eV": -3.94, "least_direct_gap_slope_with_log_volume_eV": -4.04, "hydrostatic_bulk_modulus_GPa": 36.7}, "ground_state": {"method": "r²SCAN", "program": "dft", "energy_above_hull_meV_per_atom": 0, "band_gap_eV": 3.51, "magnetic_order": "none"}, "notes_on_the_results": {"notes": ["With 2% less and more volume (steps of 0.02 in ln V), and the shape and atoms relaxed, the pressure changes by +0.77 and −0.70 GPa, which is a bulk modulus of 36.7 GPa. Each 1% of volume changes a by 0.29%, b by 0.33% and c by 0.35%, and the angles too.", "The r²SCAN gap changes by +79 meV when squeezed and by −79 meV when stretched, so dE/d ln V is −3.94 eV and dE/dP is 107.5 meV per GPa.", "The least direct gap changes by +82 meV when squeezed and by −80 meV when stretched, so its dE/d ln V is −4.04 eV and its dE/dP is 110.0 meV per GPa."]}, "run_times": {"this_property": ["r²SCAN relaxation in a fixed cell, 7 runs (36 atoms, 60 k-points): from 47 s (3 steps) to 98 s (4 steps) on 16 vCPUs (Intel Xeon), summing to 8.5 min.", "r²SCAN single point with band energies, 3 runs (36 atoms, 18 k-points, bands at 28 k-points): 21 to 28 s each on 16 vCPUs (Intel Xeon), summing to 71 s.", "Together these used 2.6 vCPU-hours."]}}